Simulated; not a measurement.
{"formula": "Cu8TeS5", "space_group": "F-43m", "property": "electric field gradients and quadrupole couplings", "method": {"name": "r²SCAN", "program": "dft", "known_error": "In our tests on 74 crystals, 83 quadrupole couplings of various elements lay typically 10% from the measured ones, and within 25% four times in five, though small ones can be far off."}, "notes": ["The gradients are for atoms at rest. Vzz is the tensor's principal value of largest size. A coupling is the size of eQVzz/h, for the isotope's tabulated quadrupole moment Q (Stone, IAEA, INDC(NDS)-0833, 2021). A site's number counts its element's sites in the structure's order.", "Spin–orbit coupling is left out, which can move the gradients at and beside Te. In our tests it moved some heavy elements' by next to nothing, and Bi's in Bi₂Se₃ by over half."], "caution": "Some of these results are doubtful; see the notes after them.", "structure": {"cell": {"a": 9.874}, "sites": [["Cu", "16e", 0.3813, 0.3813, 0.3813], ["Cu", "16e", 0.8522, 0.8522, 0.8522], ["Te", "4a", 0, 0, 0], ["S", "4c", 0.25, 0.25, 0.25], ["S", "16e", 0.6203, 0.6203, 0.6203]], "relaxed_in": "r²SCAN", "starting_structure": "a calculated one from the Alexandria database"}, "values": {"sites": {"Cu1": {"Vzz_1e21_V_per_m2": -3.07, "asymmetry": 0.0, "Vzz_axis": "along ⟨111⟩ (towards a neighbouring S)", "isotope": "63Cu", "quadrupole_coupling_size_MHz": 16.3, "highest_NQR_line_MHz": 8.17}, "Cu2": {"Vzz_1e21_V_per_m2": -0.54, "asymmetry": 0.0, "Vzz_axis": "along ⟨111⟩ (towards a neighbouring Te)", "isotope": "63Cu", "quadrupole_coupling_size_MHz": 2.89, "highest_NQR_line_MHz": 1.45}, "Te": {"Vzz_1e21_V_per_m2": 0.0}, "S1": {"Vzz_1e21_V_per_m2": 0.0}, "S2": {"Vzz_1e21_V_per_m2": 5.06, "asymmetry": 0.0, "isotope": "33S", "quadrupole_coupling_size_MHz": 8.48, "highest_NQR_line_MHz": 4.24}}}, "ground_state": {"method": "r²SCAN", "program": "dft", "energy_above_hull_meV_per_atom": 73, "magnetic_order": "none"}, "notes_on_the_results": {"notes": ["By Löwdin's projections, Cu1's d orbitals hold 9.70 electrons, and dxy + dx²−y² − (dxz + dyz)/2 − dz² is +0.07, with z along the axis of Vzz; Cu2's d orbitals hold 9.70 electrons, and dxy + dx²−y² − (dxz + dyz)/2 − dz² is +0.02, with z along the axis of Vzz. These counts move charge from anions to cations, so they compare only between sites with like neighbours, and to about 0.03 electron. A positive imbalance makes Vzz more positive, but uneven p orbitals, which aren't counted, often outweigh it.", "At S2, a coarser mesh of k-points may change the gradient by up to a quarter, or by 0.04 × 10²¹ V/m² where it is small."]}, "run_times": {"this_property": ["r²SCAN single point with electric field gradients, 2 runs (14 atoms): 30 s (7×7×7 k-mesh) and 49 s (9×9×9 k-mesh) on 4 vCPUs (Intel Xeon).", "r²SCAN single point (14 atoms, 7×7×7 k-mesh): 70 s on 4 vCPUs (Intel Xeon).", "Together these used 9.9 vCPU-minutes."]}}